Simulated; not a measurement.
{"series": "Cu through graphene with a single C vacancy, under biaxial tension", "what_changes": "the strain", "about": "These values are gathered from the members' own records, and the series may have further members that aren't given here. A pair of members is compared in the methods that have both. The methods disagree on it if two put it in opposite orders, each by more than any stated margin, and it's otherwise too close to tell if one is within that margin. Signs are counted likewise. A percentage is null where the mean size is within the margin. Agreement between methods doesn't show that they're right.", "quantities": [{"quantity": "the barrier for one neutral atom to pass through, from where it lands on the upper face (0 where it falls into the opening; a low one can hide a deep trap, as it leaves out the energy to get away), in eV", "methods_and_checks": ["Plane-wave PAW DFT in our DFT code, on a neutral, free-standing sheet. r²SCAN+rVV10 (in TaS₂ and NbS₂, rev-vdW-DF2) relaxed the minima and paths, which the learned potential PET-MAD-S 1.6 proposed, and the other functionals are single points at its structures. The barriers are unchecked, as we found no measured one for a metal's passage through a known opening. Against related measurements, mostly on supported sheets or bulk crystals, r²SCAN+rVV10 missed two of our marks. Taking a top under the free atom's energy plus 0.3 eV as passable, it gave 4 of 5 reported outcomes (3 of them inferred with DFT's help), but not the only one that was blocked, Au at bilayer silica. For K on graphene it gave a binding 46% (0.46 eV) stronger, and a height just over 7% lower, than those on graphite, against marks of 25% and 7%. It met our marks on 6 bond lengths in graphene's holes (1.2% off on average; 4 are EXAFS fits of N-doped carbon powders) and on adatoms' sites and magnetism (5 of 6 right, but not Co's site). The search can miss a lower path or minimum. A second one, with other random starts and twice the effort, moved 5 of 58 random cases' barriers by over 0.1 eV: one down by 0.4 eV (53%), and four up by 8 to 14%. Another learned potential led DFT to a barrier over 0.1 eV lower in 2 of 27 (by 4 to 5%), and to such a deeper minimum in 1 of 28 (by 7% of its binding). Cells about twice as large moved 10 barriers by 0.05 eV on average (1.5% of their mean, but 45% of the smallest), and their binding energies by up to 7%, though the cases that depend most on the k-mesh weren't among them. In 4 cases VASP, on the same structures, differed by up to 0.02 eV in the barrier (at most 8%) and up to 0.13 eV in the binding energy (29% of that one)."], "members": [{"member": "0%", "note": "In r²SCAN+rVV10 the opening holds the atom 3.4 eV more tightly than the perfect sheet does, so getting away costs more than passing.", "r²SCAN+rVV10": 1.02, "HSE06+rVV10": 1.07, "rev-vdW-DF2": 1.13, "RPBE": 1.19}, {"member": "2%", "note": "In r²SCAN+rVV10 the cell's moment is 3 μB at the upper landing and 1 at the top, so the barrier assumes that the spin changes freely on the way. In r²SCAN+rVV10 the opening holds the atom 3.9 eV more tightly than the perfect sheet does, so getting away costs more than passing.", "r²SCAN+rVV10": 1.11, "HSE06+rVV10": 1.27, "rev-vdW-DF2": 1.07, "RPBE": 1.22}, {"member": "4%", "note": "In r²SCAN+rVV10 the opening holds the atom 4.3 eV more tightly than the perfect sheet does, so getting away costs more than passing.", "r²SCAN+rVV10": 0.53, "HSE06+rVV10": 0.55, "rev-vdW-DF2": 0.58, "RPBE": 0.7}, {"member": "6%", "note": "In r²SCAN+rVV10 the opening holds the atom 4.6 eV more tightly than the perfect sheet does, so getting away costs more than passing.", "r²SCAN+rVV10": 0.22, "HSE06+rVV10": 0.22, "rev-vdW-DF2": 0.23, "RPBE": 0.3}], "agreement": {"margin": 0.1, "all methods": {"on_each_member's_sign": {"agree": 4, "disagree": 0}, "on_each_pair's_order": {"agree": 5, "disagree": 0, "too_close_to_tell": 1}}, "HSE06+rVV10 against r²SCAN+rVV10": {"on_each_member's_sign": {"agree": 4, "disagree": 0}, "on_each_pair's_order": {"agree": 5, "disagree": 0, "too_close_to_tell": 1}, "mean_difference": 0.0575, "mean_absolute_difference_as_percent_of_the_mean_size": 8.0, "mean_absolute_difference_in_changes_between_members_as_percent_of_their_mean_size": 16.1}, "rev-vdW-DF2 against r²SCAN+rVV10": {"on_each_member's_sign": {"agree": 4, "disagree": 0}, "on_each_pair's_order": {"agree": 5, "disagree": 0, "too_close_to_tell": 1}, "mean_difference": 0.0325, "mean_absolute_difference_as_percent_of_the_mean_size": 7.3, "mean_absolute_difference_in_changes_between_members_as_percent_of_their_mean_size": 15.5}, "RPBE against r²SCAN+rVV10": {"on_each_member's_sign": {"agree": 4, "disagree": 0}, "on_each_pair's_order": {"agree": 5, "disagree": 0, "too_close_to_tell": 1}, "mean_difference": 0.132, "mean_absolute_difference_as_percent_of_the_mean_size": 18.4, "mean_absolute_difference_in_changes_between_members_as_percent_of_their_mean_size": 10.4}}}, {"quantity": "the atom's binding energy in the deepest minimum that was found at the opening with the sheet's atoms in their places, from the free atom (positive where it binds), in eV", "methods_and_checks": ["Plane-wave PAW DFT in our DFT code, on a neutral, free-standing sheet. r²SCAN+rVV10 (in TaS₂ and NbS₂, rev-vdW-DF2) relaxed the minima and paths, which the learned potential PET-MAD-S 1.6 proposed, and the other functionals are single points at its structures. The barriers are unchecked, as we found no measured one for a metal's passage through a known opening. Against related measurements, mostly on supported sheets or bulk crystals, r²SCAN+rVV10 missed two of our marks. Taking a top under the free atom's energy plus 0.3 eV as passable, it gave 4 of 5 reported outcomes (3 of them inferred with DFT's help), but not the only one that was blocked, Au at bilayer silica. For K on graphene it gave a binding 46% (0.46 eV) stronger, and a height just over 7% lower, than those on graphite, against marks of 25% and 7%. It met our marks on 6 bond lengths in graphene's holes (1.2% off on average; 4 are EXAFS fits of N-doped carbon powders) and on adatoms' sites and magnetism (5 of 6 right, but not Co's site). The search can miss a lower path or minimum. A second one, with other random starts and twice the effort, moved 5 of 58 random cases' barriers by over 0.1 eV: one down by 0.4 eV (53%), and four up by 8 to 14%. Another learned potential led DFT to a barrier over 0.1 eV lower in 2 of 27 (by 4 to 5%), and to such a deeper minimum in 1 of 28 (by 7% of its binding). Cells about twice as large moved 10 barriers by 0.05 eV on average (1.5% of their mean, but 45% of the smallest), and their binding energies by up to 7%, though the cases that depend most on the k-mesh weren't among them. In 4 cases VASP, on the same structures, differed by up to 0.02 eV in the barrier (at most 8%) and up to 0.13 eV in the binding energy (29% of that one)."], "members": [{"member": "0%", "r²SCAN+rVV10": 4.06, "HSE06+rVV10": 3.4, "rev-vdW-DF2": 3.66, "RPBE": 3.01}, {"member": "2%", "r²SCAN+rVV10": 4.59, "HSE06+rVV10": 4.2, "rev-vdW-DF2": 4.1, "RPBE": 3.43}, {"member": "4%", "r²SCAN+rVV10": 5.09, "HSE06+rVV10": 4.68, "rev-vdW-DF2": 4.67, "RPBE": 3.98}, {"member": "6%", "r²SCAN+rVV10": 5.49, "HSE06+rVV10": 5.05, "rev-vdW-DF2": 5.15, "RPBE": 4.44}], "agreement": {"margin": 0.1, "all methods": {"on_each_member's_sign": {"agree": 4, "disagree": 0}, "on_each_pair's_order": {"agree": 6, "disagree": 0}}, "HSE06+rVV10 against r²SCAN+rVV10": {"on_each_member's_sign": {"agree": 4, "disagree": 0}, "on_each_pair's_order": {"agree": 6, "disagree": 0}, "mean_difference": -0.475, "mean_absolute_difference_as_percent_of_the_mean_size": 9.9, "mean_absolute_difference_in_changes_between_members_as_percent_of_their_mean_size": 17.5}, "rev-vdW-DF2 against r²SCAN+rVV10": {"on_each_member's_sign": {"agree": 4, "disagree": 0}, "on_each_pair's_order": {"agree": 6, "disagree": 0}, "mean_difference": -0.412, "mean_absolute_difference_as_percent_of_the_mean_size": 8.6, "mean_absolute_difference_in_changes_between_members_as_percent_of_their_mean_size": 9.8}, "RPBE against r²SCAN+rVV10": {"on_each_member's_sign": {"agree": 4, "disagree": 0}, "on_each_pair's_order": {"agree": 6, "disagree": 0}, "mean_difference": -1.09, "mean_absolute_difference_as_percent_of_the_mean_size": 22.7, "mean_absolute_difference_in_changes_between_members_as_percent_of_their_mean_size": 8.1}}}]}